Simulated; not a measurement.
{"series": "CCHCCHC* → CCHC* + CHC*, on the clean faces of conductors", "what_changes": "the face", "about": "These values are gathered from the members' own records, and the series may have further members that aren't given here. A pair of members is compared in the methods that have both. The methods disagree on it if two put it in opposite orders, each by more than any stated margin, and it's otherwise too close to tell if one is within that margin. Signs are counted likewise. A percentage is null where the mean size is within the margin. Agreement between methods doesn't show that they're right.", "quantities": [{"quantity": "the reaction's energy, in eV", "methods_and_checks": ["Plane-wave PAW DFT. rev-vdW-DF2 made the structures and vibrations, from starts that learned potentials proposed, and r²SCAN+rVV10, optB88-vdW and RPBE are single points on those structures. optB88-vdW is close kin to rev-vdW-DF2, so their agreement shows little, and RPBE has no dispersion, so it binds large fragments too weakly. A star marks what is adsorbed. Each fragment is alone in its cell on a clean face, where a film that grows is crowded and rough. Energies are electronic, with no zero-point energy unless they say so. Against 9 binding energies of H, O and small molecules on Ru, Rh and Ir, derived from measurements, the mean absolute error was 0.33 eV (29% of the mean size) in rev-vdW-DF2, 0.49 (43%) in r²SCAN+rVV10, 0.33 (29%) in optB88-vdW and 0.29 (25%) in RPBE. In rev-vdW-DF2, all of them were too strong. RPBE's error is mostly that of NH₃ and two alkanes, which it binds too weakly or not at all. In rev-vdW-DF2, 7 differences between them of over 0.2 eV (0.61 on average) were 25% off, and 100% had the right sign. So rev-vdW-DF2 missed our pass mark (0.2 eV and 25%, with differences under 50% off and 85% right in sign). Trends between faces are barely tested. No measured case had a halogen, a precursor or a large ligand, or was on Mo or a compound."], "members": [{"member": "Co(0001)", "note": "CCHCCHC* changes the cell's moment by -4.6 μB in rev-vdW-DF2, but by -2.6 in r²SCAN+rVV10, so their magnetic states may differ.", "rev-vdW-DF2": 0.32, "r²SCAN+rVV10": 0.24, "optB88-vdW": 0.35, "RPBE": 0.33}, {"member": "Ni(111)", "rev-vdW-DF2": 0.48, "r²SCAN+rVV10": 0.52, "optB88-vdW": 0.52, "RPBE": 0.51}, {"member": "Ru(0001)", "rev-vdW-DF2": 0.12, "r²SCAN+rVV10": 0.03, "optB88-vdW": 0.18, "RPBE": 0.13}, {"member": "TiSi(210)", "rev-vdW-DF2": 0.41, "r²SCAN+rVV10": 0.38, "optB88-vdW": 0.41, "RPBE": 0.44}], "agreement": {"margin": 0.05, "all methods but RPBE": {"on_each_member's_sign": {"agree": 3, "disagree": 0, "too_close_to_tell": 1}, "on_each_pair's_order": {"agree": 6, "disagree": 0}}, "all methods": {"on_each_member's_sign": {"agree": 3, "disagree": 0, "too_close_to_tell": 1}, "on_each_pair's_order": {"agree": 6, "disagree": 0}}, "r²SCAN+rVV10 against rev-vdW-DF2": {"on_each_member's_sign": {"agree": 3, "disagree": 0, "too_close_to_tell": 1}, "on_each_pair's_order": {"agree": 6, "disagree": 0}, "mean_difference": -0.04, "mean_absolute_difference_as_percent_of_the_mean_size": 18.0, "mean_absolute_difference_in_changes_between_members_as_percent_of_their_mean_size": 37.6}, "optB88-vdW against rev-vdW-DF2": {"on_each_member's_sign": {"agree": 4, "disagree": 0}, "on_each_pair's_order": {"agree": 6, "disagree": 0}, "mean_difference": 0.0325, "mean_absolute_difference_as_percent_of_the_mean_size": 9.8, "mean_absolute_difference_in_changes_between_members_as_percent_of_their_mean_size": 16.2}, "RPBE against rev-vdW-DF2": {"on_each_member's_sign": {"agree": 4, "disagree": 0}, "on_each_pair's_order": {"agree": 6, "disagree": 0}, "mean_difference": 0.02, "mean_absolute_difference_as_percent_of_the_mean_size": 6.0, "mean_absolute_difference_in_changes_between_members_as_percent_of_their_mean_size": 6.8}}}, {"quantity": "the barrier, as the rise from the reactants to the highest of them, the top and the products, in eV", "methods_and_checks": ["Plane-wave PAW DFT. rev-vdW-DF2 made the structures and vibrations, from starts that learned potentials proposed, and r²SCAN+rVV10, optB88-vdW and RPBE are single points on those structures. optB88-vdW is close kin to rev-vdW-DF2, so their agreement shows little, and RPBE has no dispersion, so it binds large fragments too weakly. A star marks what is adsorbed. Each fragment is alone in its cell on a clean face, where a film that grows is crowded and rough. Energies are electronic, with no zero-point energy unless they say so. Against 15 barriers of small molecules on Ru, Rh, Ir and NiAl, derived from measurements (three are those of functionals that match molecular beams, one of them RPBE), the mean absolute error was 0.41 eV (46% of the mean size) in rev-vdW-DF2, 0.50 (55%) in r²SCAN+rVV10, 0.35 (39%) in optB88-vdW and 0.16 (18%) in RPBE. On average rev-vdW-DF2 put the 7 from the gas 0.56 eV (77%) too low, the 5 splittings on the surface 0.29 eV (31%) too low and the 3 recombinations 0.28 eV (22%) too high. In rev-vdW-DF2, 29 differences between them of over 0.2 eV (0.87 on average) were 58% off, and 86% had the right sign. So rev-vdW-DF2 missed our pass mark (0.2 eV and 25%, with differences under 50% off and 85% right in sign). RPBE met it. Trends between faces are barely tested. No measured case had a halogen, a precursor or a large ligand, or was on Mo or a silicide."], "members": [{"member": "Co(0001)", "note": "CCHCCHC* changes the cell's moment by -4.6 μB in rev-vdW-DF2, but by -2.6 in r²SCAN+rVV10, so their magnetic states may differ. The top changes the cell's moment by -5.0 μB in rev-vdW-DF2, but by -2.5 in r²SCAN+rVV10, so their magnetic states may differ. ", "rev-vdW-DF2": 1.21, "r²SCAN+rVV10": 1.17, "optB88-vdW": 1.25, "RPBE": 1.27}, {"member": "Ni(111)", "rev-vdW-DF2": 1.47, "r²SCAN+rVV10": 1.54, "optB88-vdW": 1.48, "RPBE": 1.53}, {"member": "Ru(0001)", "rev-vdW-DF2": 1.18, "r²SCAN+rVV10": 1.19, "optB88-vdW": 1.19, "RPBE": 1.2}, {"member": "TiSi(210)", "rev-vdW-DF2": 1.29, "r²SCAN+rVV10": 1.31, "optB88-vdW": 1.28, "RPBE": 1.3}], "agreement": {"margin": 0.05, "all methods but RPBE": {"on_each_member's_sign": {"agree": 4, "disagree": 0}, "on_each_pair's_order": {"agree": 4, "disagree": 0, "too_close_to_tell": 2}}, "all methods": {"on_each_member's_sign": {"agree": 4, "disagree": 0}, "on_each_pair's_order": {"agree": 4, "disagree": 0, "too_close_to_tell": 2}}, "r²SCAN+rVV10 against rev-vdW-DF2": {"on_each_member's_sign": {"agree": 4, "disagree": 0}, "on_each_pair's_order": {"agree": 5, "disagree": 0, "too_close_to_tell": 1}, "mean_difference": 0.015, "mean_absolute_difference_as_percent_of_the_mean_size": 2.7, "mean_absolute_difference_in_changes_between_members_as_percent_of_their_mean_size": 35.8}, "optB88-vdW against rev-vdW-DF2": {"on_each_member's_sign": {"agree": 4, "disagree": 0}, "on_each_pair's_order": {"agree": 4, "disagree": 0, "too_close_to_tell": 2}, "mean_difference": 0.0125, "mean_absolute_difference_as_percent_of_the_mean_size": 1.4, "mean_absolute_difference_in_changes_between_members_as_percent_of_their_mean_size": 15.8}, "RPBE against rev-vdW-DF2": {"on_each_member's_sign": {"agree": 4, "disagree": 0}, "on_each_pair's_order": {"agree": 4, "disagree": 0, "too_close_to_tell": 2}, "mean_difference": 0.0375, "mean_absolute_difference_as_percent_of_the_mean_size": 2.9, "mean_absolute_difference_in_changes_between_members_as_percent_of_their_mean_size": 20.0}}}]}